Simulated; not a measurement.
{"formula": "AmAt2·2H2O", "space_group": "C2/c", "property": "effective masses", "method": {"name": "r²SCAN without spin–orbit coupling or phonons, as the bare bands' conductivity masses, averaged over each edge's carriers at 300 K", "program": "The DFT code and BoltzTraP2 26.3.1"}, "notes": ["A carrier's mass is the harmonic mean over directions.", "The distance to the next band is the least at one k-point, among the states within 0.1 eV of the edge.", "A density-of-states mass is that of one band with both spins which would hold as many carriers.", "The moments are held in their order, which a real crystal may have lost at 300 K. Another order, even of nearly the same energy, can halve or double a heavy mass.", "Values are capped at 50 mₑ. A heavier mass is only rough, and the interpolation's noise can make it far too light.", "In reality an actinide's 5f bands are much changed by spin–orbit coupling and by correlation, which are left out, so the figures for any edge that is made of them are only a rough guide.", "The remaining notes are on the crystal's structure and ground state.", "Nearly all the compounds of Am and At from which the hull is built are copies of like elements' compounds, so a missing competing phase is likelier than usual.", "Spin–orbit coupling, left out unless a result names it, is strong in At. In our r²SCAN tests it raised four astatides' formation energies by 0.2 eV per At atom, lowered KAtF₄'s by as much, and narrowed the astatides' gaps by up to 0.9 eV.", "A partly filled 5f shell has several states in r²SCAN, and a calculation can end in one that is up to 0.1 eV per atom above the lowest, with another gap and another ranking of the magnetic orders. In our tests against measurement, r²SCAN bound trivalent americium too weakly, by about 0.8 eV for each Am atom, and tetravalent by 0.4. So it can make americium divalent where it really isn't.", "The ground state's moments on americium are the spins alone, without the orbital moments that spin–orbit coupling brings. In trivalent americium, the usual kind, the orbital moment cancels the spin, so americium may really have no moment.", "r²SCAN puts the filled 5f levels of americium too high and the empty ones too low, so the real gap may be much wider than r²SCAN's.", "The ground state's two gaps alone don't show whether spin–orbit coupling has inverted the bands.", "With spin–orbit coupling a gap in r²SCAN is usually too narrow, unless the bands are inverted, so it needn't be nearer the real one than the gap without.", "r²SCAN can choose the wrong magnetic order, or give one to a crystal that really has none."], "caution": "Some of these results are doubtful; see the notes after them.", "structure": {"cell": {"a": 10.919, "b": 7.59, "c": 8.416, "beta": 109.83}, "sites": [["Am", "4e", 0, 0.0942, 0.25], ["O", "8f", 0.0117, 0.1994, 0.9451], ["H", "8f", 0.062, 0.276, 0.613], ["H", "8f", 0.0878, 0.2733, 0.9573], ["At", "8f", 0.2057, 0.4692, 0.3357]], "relaxed_in": "r²SCAN", "starting_structure": "a guess, made by putting other elements into another crystal's structure, with its cell estimated from like compounds, by learned potentials and a fit to DFT's volumes"}, "values": {"electron_mass_mₑ": 0.2, "electron_density_of_states_mass_mₑ": 0.12, "effective_density_of_conduction_states_at_300_K_per_cm3": 1.1e+18, "conduction_bottom_at": "Γ", "distance_to_the_next_conduction_band_of_its_spin_eV": 1.31, "distance_to_the_conduction_bottom_of_the_other_spin_eV": 0.44, "hole_mass_mₑ": "over 50", "hole_masses_by_direction_mₑ": {"at 3° from c": 35, "at 3° from the normal to the bc plane": "over 50", "along b": "over 50"}, "hole_density_of_states_mass_mₑ": 18, "effective_density_of_valence_states_at_300_K_per_cm3": 2e+21, "valence_top_at": "Γ", "distance_to_the_next_valence_band_of_its_spin_eV": 0.0, "distance_to_the_valence_top_of_the_other_spin_eV": 1.72}, "ground_state": {"method": "r²SCAN", "program": "dft", "energy_above_hull_meV_per_atom": 26, "magnetic_order": "ferromagnetic", "kind_of_order_is_decided_in_this_method": false}, "notes_on_the_results": {"notes": ["Spin–orbit coupling, which is left out, takes much of r²SCAN's gap, so the real masses may be far from these, and even several times lighter.", "Holes, whose edge lies at Γ: 35.0 mₑ at 3° from c, 110 at 3° from the normal to the bc plane and 130 along b, with a harmonic mean of 66. Their density-of-states mass, that of one band with both spins which would hold as many carriers as all their valleys do, is 18.5 mₑ. At the edge's own wavevector, the next band of its spin lies 0.03 eV lower. Among the states within 0.1 eV of the edge, that vertical distance falls to zero. The other spin's edge lies about 1.72 eV lower.", "The gap of these bands, 0.65 eV, is well under HSE06's, 1.81, so a light band's mass is probably too light.", "The remaining notes are on the crystal's structure and ground state.", "The magnetic order is undecided, since the lowest states are too close to rank with confidence.", "The gap depends on the order: in r²SCAN and on the same k-points, another state, with opposed spins and no net moment, has a gap that is 0.21 eV wider."], "on_the_method": {"known_error": "We have no test on magnets or on bands as narrow as its holes', whose masses depend strongly on the functional, and whose real carriers often hop as small polarons."}}, "run_times": {"this_property": ["r²SCAN single point with band energies, 7 runs (18 atoms, 144 k-points, spin-polarised): from 25 s (bands at 1 k-point) to 66 s (bands at 320 k-points) on 16 vCPUs (AMD EPYC), summing to 5.3 min.", "BoltzTraP2, band interpolation and Boltzmann transport (18 atoms, 16 bands, 339 irreducible k-points): 28 s on 4 vCPUs (Intel Xeon).", "Together these used 87 vCPU-minutes."]}}